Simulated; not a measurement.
{"material": "Ba₀.₅Pb₀.₅Zr₀.₂₅Ti₀.₇₅O₃/NaTaO₃ on KTaO₃(001)", "family": "junctions of perovskite oxides", "design": {"substrate": "KTaO3", "face": "001", "first": "Ba0.5Pb0.5Zr0.25Ti0.75O3", "second": "NaTaO3"}, "junction": "Ba₀.₅Pb₀.₅Zr₀.₂₅Ti₀.₇₅O₃/NaTaO₃ on KTaO₃(001)", "structure": "perovskite", "substrate": "KTaO₃", "face": "(001)", "method": {"program": "dft", "version": "0.2.0 for most permittivities and relaxations of superlattices", "settings": "PAW at 520 eV. Each layer is relaxed in r²SCAN as a strained bulk crystal. Its band edges are those of a dielectric-dependent hybrid, which is PBE0 with its share of exact exchange set once to the inverse of the layer's electronic permittivity in r²SCAN. r²SCAN adds the shifts from a finer k-mesh and from spin–orbit coupling. The potentials at the atoms of an r²SCAN superlattice line up the two layers, whose middles are held while the interfaces relax, and the barriers are the mean of its two interfaces'."}, "check_against_measurements": {"summary": "The barrier for holes was compared with five measured junctions (Schafranek et al., 2011; Treske et al., 2015; Baniecki et al., 2017; Kim et al., 2019; Hoffmann et al., 2026), which are too few for a verdict. Two of the five are photoemission values that their authors think 0.3 and 0.4 eV too small, and two more junctions were left out since laboratories disagree. Its mean error was 0.58 eV in a value, more than the measured values' mean size of 0.34 eV, and 0.43 eV in a change between two junctions, which beats predicting no change (0.73 eV) only through one of the five. Two barriers calculated as 1.1 eV were measured as 0.16 and 0.30 eV, and one calculated as −0.54 eV as 0.15 eV. HSE06, which hadn't been chosen beforehand, did better on the same five, with 0.37 eV in a value and 0.16 eV in a change. The barrier for electrons did worse than predicting no change, with a mean error of 1.2 eV on six junctions, whose values were derived from valence offsets and gaps, or from tunnelling fits that their authors call underestimates (Kim et al., 2017 and 2019; Cho et al., 2021). Alloys and the gaps are unchecked.", "properties": {"barrier for holes": {"bar": "missed, with too few cases, an error in a change of 0.43 eV, against a bar of 0.35 and 0.73 for predicting no change, and an error in a value of 0.58 eV, against a bar of 0.17", "least_change_taken_as_resolved": "0.75 eV"}}, "failed": {"barrier for electrons": "an error in a change of 0.83 eV, against a bar of 0.13 and 0.27 for predicting no change"}}, "warnings": "An alloy is one small ordered cell, the interfaces are undoped, and the atoms don't vibrate. Whether a layer could be grown, or would relax its strain, separate or take another structure, is untested. Each bulk layer keeps a centre of inversion, so a ferroelectric is calculated unpolarised. The superlattice's free planes can polarise. In five junctions with a titanate, barring their moves in the plane changed the r²SCAN line-up by up to 0.05 eV. Relaxed in the DFT code's r²SCAN, eleven alloys' lattice constants lay from 0.1% below to 0.8% above the interpolated ones, so an alloy's strains can be out by that much. Two B cations in equal amounts are in rock-salt order, whose gap may be far from a random alloy's. The layers share an AO plane at one interface and a BO₂ plane at the other, and the barriers are the mean of the two. Those planes leave no charge even where the cations' valences differ, so any electron gas is left out.", "definitions": "The barrier for electrons is the second layer's conduction edge less the first's, and that for holes is the first's valence edge less the second's. Of the four methods, the last is the result, and the only one that the check against measurements speaks of. The substrate only sets the lattice in the plane. Strain is positive under tension, against a lattice that in an alloy is interpolated linearly between calculated ones.", "barriers_from_the_first_layer_into_the_second_eV": {"r²SCAN": {"electrons": 0.595, "holes": 0.334}, "HSE06": {"electrons": 0.487, "holes": 0.56}, "dielectric-dependent hybrid": {"electrons": 0.672, "holes": 0.752}, "that hybrid with spin–orbit coupling": {"electrons": 0.574, "holes": 0.764}}, "calculated_alignment": "straddling (type I)", "layers": [{"material": "Ba₀.₅Pb₀.₅Zr₀.₂₅Ti₀.₇₅O₃", "is_an_ordered_model_of_an_alloy": true, "strains_along_the_cell_vectors_in_the_plane_percent": [-0.63, -0.63], "principal_strains_in_the_plane_percent": [-0.63, -0.63], "strain_along_the_growth_percent": 0.77, "mean_bonds_A": {"Zr–O": 2.077, "Ti–O": 1.981}, "mean_B_O_B_angles_degrees": {"in the plane": 179.1, "across the plane": 177.9}, "electronic_permittivity_r2scan": 6.23, "share_of_exact_exchange": 0.161, "orbitals_of_the_edges_r2scan": {"valence": {"O 2p": 0.773, "Pb 6s": 0.222}, "conduction": {"Ti 3d": 0.997}}, "gap_eV": {"r²SCAN": 1.892, "HSE06": 2.731, "dielectric-dependent hybrid": 2.753, "that hybrid with spin–orbit coupling": 2.726}, "structure_before_relaxing_A": {"symbols": ["O", "O", "O", "O", "O", "O", "O", "O", "O", "O", "O", "O", "Zr", "Ti", "Ti", "Ti", "Ba", "Pb", "Ba", "Pb"], "cell": [[5.643, 0.0, 0.0], [0.0, 5.643, 0.0], [0.0, 0.0, 8.061702]], "positions": [[1.269675, 1.551825, -0.201551], [4.091175, 1.269675, 0.201551], [1.551825, 4.373325, -0.201551], [4.373325, 4.091175, 0.201551], [0.282139, 0.0, 2.015425], [2.539361, 2.8215, 2.015425], [1.269675, 1.551825, 4.232401], [4.091175, 1.269675, 3.8293], [1.551825, 4.373325, 4.232401], [4.373325, 4.091175, 3.8293], [-0.282139, 0.0, 6.046276], [3.103639, 2.8215, 6.046276], [0.0, 0.0, 0.0], [2.8215, 2.8215, 0.0], [0.0, 0.0, 4.030851], [2.8215, 2.8215, 4.030851], [2.8215, 0.0, 2.015425], [0.0, 2.8215, 2.015425], [2.8215, 0.0, 6.046276], [0.0, 2.8215, 6.046276]]}, "structure_after_relaxing_A": {"symbols": ["O", "O", "O", "O", "O", "O", "O", "O", "O", "O", "O", "O", "Zr", "Ti", "Ti", "Ti", "Ba", "Pb", "Ba", "Pb"], "cell": [[5.643, 0.0, 0.0], [0.0, 5.643, 0.0], [0.005695, -1.4e-05, 8.092801]], "positions": [[1.471149, 1.452582, 8.086193], [4.181365, 1.456405, 0.006949], [1.46733, 4.186581, 8.085852], [4.177546, 4.190404, 0.006608], [0.018844, -0.000405, 2.104485], [2.764552, 2.821683, 2.063434], [1.400431, 1.424869, 4.053481], [4.247491, 1.424113, 4.039052], [1.401204, 4.218873, 4.053749], [4.248264, 4.218116, 4.039321], [5.629851, 0.000391, 5.988316], [2.884143, 2.821302, 6.029367], [0.0, -0.0, 0.0], [2.8215, 2.8215, 0.0], [0.002847, -7e-06, 4.046401], [2.824347, 2.821493, 4.046401], [2.837536, 8.1e-05, 2.053274], [0.100788, 2.821769, 2.118909], [2.811159, -9.6e-05, 6.039527], [-0.095093, 2.821217, 5.973892]]}}, {"material": "NaTaO₃", "is_an_ordered_model_of_an_alloy": false, "strains_along_the_cell_vectors_in_the_plane_percent": [2.79, 2.79], "principal_strains_in_the_plane_percent": [2.79, 2.79], "strain_along_the_growth_percent": -0.48, "mean_bonds_A": {"Ta–O": 1.997}, "mean_B_O_B_angles_degrees": {"in the plane": 165.2, "across the plane": 158.0}, "electronic_permittivity_r2scan": 4.77, "share_of_exact_exchange": 0.21, "orbitals_of_the_edges_r2scan": {"valence": {"O 2p": 0.999}, "conduction": {"O 2p": 0.023, "Ta 5d": 0.973}}, "gap_eV": {"r²SCAN": 2.822, "HSE06": 3.778, "dielectric-dependent hybrid": 4.176, "that hybrid with spin–orbit coupling": 4.064}, "structure_before_relaxing_A": {"symbols": ["O", "O", "O", "O", "O", "O", "O", "O", "O", "O", "O", "O", "Ta", "Ta", "Ta", "Ta", "Na", "Na", "Na", "Na"], "cell": [[5.643, 0.0, 0.0], [0.0, 5.643, 0.0], [0.0, 0.0, 7.637986]], "positions": [[1.269675, 1.551825, -0.190926], [4.091175, 1.269675, 0.190926], [1.551825, 4.373325, -0.190926], [4.373325, 4.091175, 0.190926], [0.282185, 0.0, 1.909496], [2.539315, 2.8215, 1.909496], [1.269675, 1.551825, 4.009919], [4.091175, 1.269675, 3.628067], [1.551825, 4.373325, 4.009919], [4.373325, 4.091175, 3.628067], [-0.282185, 0.0, 5.728489], [3.103685, 2.8215, 5.728489], [0.0, 0.0, 0.0], [2.8215, 2.8215, 0.0], [0.0, 0.0, 3.818993], [2.8215, 2.8215, 3.818993], [2.8215, 0.0, 1.909496], [0.0, 2.8215, 1.909496], [2.8215, 0.0, 5.728489], [0.0, 2.8215, 5.728489]]}, "structure_after_relaxing_A": {"symbols": ["O", "O", "O", "O", "O", "O", "O", "O", "O", "O", "O", "O", "Ta", "Ta", "Ta", "Ta", "Na", "Na", "Na", "Na"], "cell": [[5.643, 0.0, 0.0], [0.0, 5.643, 0.0], [0.0, 0.0, 7.727827]], "positions": [[1.411101, 1.410439, 7.46953], [4.232601, 1.411061, 0.258297], [1.410399, 4.231939, 7.46953], [4.231899, 4.232561, 0.258297], [0.375909, 0.000317, 1.931957], [2.445591, 2.821817, 1.931957], [1.411101, 1.410439, 4.122211], [4.232601, 1.411061, 3.605616], [1.410399, 4.231939, 4.122211], [4.231899, 4.232561, 3.605616], [5.267091, -0.000317, 5.795871], [3.197409, 2.821183, 5.795871], [0.0, 0.0, -0.0], [2.8215, 2.8215, -0.0], [-0.0, 0.0, 3.863914], [2.8215, 2.8215, 3.863914], [2.860302, 0.000919, 1.931957], [-0.038802, 2.822419, 1.931957], [2.782698, -0.000919, 5.795871], [0.038802, 2.820581, 5.795871]]}}], "superlattice": {"thicknesses_A": {"Ba₀.₅Pb₀.₅Zr₀.₂₅Ti₀.₇₅O₃": 22.3, "NaTaO₃": 25.1}, "atoms_held": [1, 3, 6, 8, 11, 14, 17, 20, 23, 26, 29, 31, 34, 36, 39, 42, 45, 48, 51, 53, 56, 59, 63, 66, 70, 73, 76, 79, 82, 85, 89, 92, 95, 98, 102, 105, 108, 111, 115, 118], "structure_before_relaxing_A": {"symbols": ["O", "O", "O", "O", "O", "O", "O", "O", "O", "O", "O", "O", "O", "O", "O", "O", "O", "O", "O", "O", "O", "O", "O", "O", "O", "O", "O", "O", "O", "O", "O", "O", "O", "Zr", "Zr", "Zr", "Ti", "Ti", "Ti", "Ti", "Ti", "Ti", "Ti", "Ti", "Ba", "Ba", "Ba", "Pb", "Pb", "Pb", "Ba", "Ba", "Pb", "Pb", "Pb", "O", "O", "O", "O", "O", "O", "O", "O", "O", "O", "O", "O", "O", "O", "O", "O", "O", "O", "O", "O", "O", "O", "O", "O", "O", "O", "O", "O", "O", "O", "O", "O", "O", "O", "O", "O", "O", "O", "O", "Ta", "Ta", "Ta", "Ta", "Ta", "Ta", "Ta", "Ta", "Ta", "Ta", "Ta", "Ta", "Ta", "Na", "Na", "Na", "Na", "Na", "Na", "Na", "Na", "Na", "Na", "Na", "Na", "Na"], "cell": [[5.643, 0.0, 0.0], [0.0, 5.643, 0.0], [0.015661, -3.8e-05, 47.37064]], "positions": [[1.481115, 1.452558, 47.364032], [1.471149, 1.452582, 8.086193], [1.476844, 1.452568, 16.178994], [4.18706, 1.456391, 8.09975], [4.192755, 1.456377, 16.192551], [1.477296, 4.186557, 47.363691], [1.46733, 4.186581, 8.085852], [1.473025, 4.186567, 16.178653], [4.183241, 4.19039, 8.099409], [4.188936, 4.190376, 16.19221], [0.018844, 5.642595, 2.104485], [0.024539, 5.642581, 10.197286], [0.030234, 5.642567, 18.290087], [2.764552, 2.821683, 2.063434], [2.770247, 2.821669, 10.156235], [2.775942, 2.821655, 18.249036], [1.400431, 1.424869, 4.053481], [1.406126, 1.424855, 12.146282], [1.411821, 1.424841, 20.239083], [4.247491, 1.424113, 4.039052], [4.253186, 1.424099, 12.131853], [4.258881, 1.424085, 20.224654], [1.401204, 4.218873, 4.053749], [1.406899, 4.218859, 12.14655], [1.412594, 4.218845, 20.239351], [4.248264, 4.218116, 4.039321], [4.253959, 4.218102, 12.132122], [4.259654, 4.218088, 20.224923], [5.629851, 0.000391, 5.988316], [5.635546, 0.000377, 14.081117], [2.884143, 2.821302, 6.029367], [2.889838, 2.821288, 14.122168], [2.895533, 2.821274, 22.214969], [0.0, 0.0, -0.0], [0.005695, 5.642986, 8.092801], [0.01139, 5.642972, 16.185602], [2.827195, 2.821486, 8.092801], [2.83289, 2.821472, 16.185602], [0.002847, 5.642993, 4.046401], [0.008542, 5.642979, 12.139202], [0.014237, 5.642965, 20.232003], [2.824347, 2.821493, 4.046401], [2.830042, 2.821479, 12.139202], [2.835737, 2.821465, 20.232003], [2.837536, 8.1e-05, 2.053274], [2.843231, 6.7e-05, 10.146075], [2.848926, 5.3e-05, 18.238876], [0.100788, 2.821769, 2.118909], [0.106483, 2.821755, 10.21171], [0.112178, 2.821741, 18.304511], [2.811159, 5.642904, 6.039527], [2.816854, 5.64289, 14.132328], [5.547907, 2.821217, 5.973892], [5.553602, 2.821203, 14.066693], [5.559297, 2.821189, 22.159494], [1.426762, 1.4104, 23.928862], [1.426762, 1.4104, 31.656689], [1.426762, 1.4104, 39.384516], [4.248262, 1.411022, 24.445456], [4.248262, 1.411023, 32.173283], [4.248262, 1.411022, 39.90111], [4.232601, 1.411061, 0.258297], [1.42606, 4.2319, 23.928862], [1.42606, 4.2319, 31.656689], [1.42606, 4.2319, 39.384516], [4.24756, 4.232522, 24.445456], [4.24756, 4.232522, 32.173283], [4.24756, 4.232522, 39.90111], [4.231899, 4.232561, 0.258297], [0.39157, 0.000278, 26.119116], [0.39157, 0.000278, 33.846943], [0.39157, 0.000278, 41.57477], [2.461252, 2.821778, 26.119116], [2.461252, 2.821778, 33.846943], [2.461252, 2.821778, 41.57477], [1.426762, 1.4104, 28.30937], [1.426762, 1.4104, 36.037197], [1.426762, 1.4104, 43.765024], [4.248262, 1.411023, 27.792775], [4.248262, 1.411022, 35.520602], [4.248262, 1.411022, 43.248429], [1.42606, 4.2319, 28.30937], [1.42606, 4.2319, 36.037197], [1.42606, 4.2319, 43.765024], [4.24756, 4.232522, 27.792775], [4.24756, 4.232522, 35.520602], [4.24756, 4.232522, 43.248429], [5.282752, 5.642644, 22.255203], [5.282752, 5.642644, 29.98303], [5.282752, 5.642644, 37.710857], [5.282752, 5.642644, 45.438684], [3.21307, 2.821144, 29.98303], [3.21307, 2.821144, 37.710857], [3.21307, 2.821144, 45.438684], [0.015661, 5.642962, 24.187159], [0.015661, 5.642961, 31.914986], [0.015661, 5.642962, 39.642813], [2.837161, 2.821462, 24.187159], [2.837161, 2.821462, 31.914986], [2.837161, 2.821462, 39.642813], [2.8215, 2.8215, -0.0], [0.015661, 5.642962, 28.051073], [0.015661, 5.642962, 35.7789], [0.015661, 5.642962, 43.506727], [2.837161, 2.821462, 28.051073], [2.837161, 2.821462, 35.7789], [2.837161, 2.821462, 43.506727], [2.875963, 0.00088, 26.119116], [2.875963, 0.00088, 33.846943], [2.875963, 0.00088, 41.57477], [5.619859, 2.822381, 26.119116], [5.619859, 2.822381, 33.846943], [5.619859, 2.822381, 41.57477], [2.798359, 5.642043, 22.255203], [2.798359, 5.642043, 29.98303], [2.798359, 5.642043, 37.710857], [2.798359, 5.642043, 45.438684], [0.054463, 2.820542, 29.98303], [0.054463, 2.820542, 37.710857], [0.054463, 2.820542, 45.438684]]}, "structure_after_relaxing_A": {"symbols": ["O", "O", "O", "O", "O", "O", "O", "O", "O", "O", "O", "O", "O", "O", "O", "O", "O", "O", "O", "O", "O", "O", "O", "O", "O", "O", "O", "O", "O", "O", "O", "O", "O", "Zr", "Zr", "Zr", "Ti", "Ti", "Ti", "Ti", "Ti", "Ti", "Ti", "Ti", "Ba", "Ba", "Ba", "Pb", "Pb", "Pb", "Ba", "Ba", "Pb", "Pb", "Pb", "O", "O", "O", "O", "O", "O", "O", "O", "O", "O", "O", "O", "O", "O", "O", "O", "O", "O", "O", "O", "O", "O", "O", "O", "O", "O", "O", "O", "O", "O", "O", "O", "O", "O", "O", "O", "O", "O", "O", "Ta", "Ta", "Ta", "Ta", "Ta", "Ta", "Ta", "Ta", "Ta", "Ta", "Ta", "Ta", "Ta", "Na", "Na", "Na", "Na", "Na", "Na", "Na", "Na", "Na", "Na", "Na", "Na", "Na"], "cell": [[5.643, 0.0, 0.0], [0.0, 5.643, 0.0], [0.015661, -3.8e-05, 47.37064]], "positions": [[1.694871, 1.231984, 47.233824], [1.471149, 1.452582, 8.086193], [1.476581, 1.441994, 16.15861], [4.18706, 1.456391, 8.09975], [4.178232, 1.451952, 16.189336], [1.32415, 4.008469, 47.264056], [1.46733, 4.186581, 8.085852], [1.438006, 4.157205, 16.182137], [4.183241, 4.19039, 8.099409], [4.160224, 4.203523, 16.186537], [0.095826, 5.764782, 2.12905], [0.024539, 5.642581, 10.197286], [0.044571, 5.598669, 18.302093], [2.734785, 2.822245, 2.061052], [2.770247, 2.821669, 10.156235], [2.695308, 2.809439, 18.259671], [1.434964, 1.486716, 4.116341], [1.406126, 1.424855, 12.146282], [1.383536, 1.349382, 20.323138], [4.248958, 1.517727, 4.017276], [4.253186, 1.424099, 12.131853], [4.225712, 1.411152, 20.216109], [1.428108, 4.289659, 4.112038], [1.406899, 4.218859, 12.14655], [1.32219, 4.17144, 20.269408], [4.259314, 4.297666, 4.03943], [4.253959, 4.218102, 12.132122], [4.192472, 4.206141, 20.184423], [5.610126, 0.134786, 5.991973], [5.635546, 0.000377, 14.081117], [2.919306, 2.823183, 6.050843], [2.889838, 2.821288, 14.122168], [2.854081, 2.857922, 22.21325], [-0.000389, -0.046927, -0.043541], [0.005695, 5.642986, 8.092801], [0.018931, 5.658165, 16.20456], [2.827195, 2.821486, 8.092801], [2.854135, 2.823585, 16.15476], [0.004889, 5.503511, 4.046296], [0.008542, 5.642979, 12.139202], [0.103547, 5.673323, 20.271554], [2.760274, 2.749092, 4.080519], [2.830042, 2.821479, 12.139202], [3.027236, 2.828706, 20.215514], [2.822711, -0.019487, 2.099699], [2.843231, 6.7e-05, 10.146075], [2.877993, 0.010346, 18.26889], [-0.081644, 2.645816, 2.160987], [0.106483, 2.821755, 10.21171], [0.269343, 2.908405, 18.27379], [2.811107, 5.616708, 6.061917], [2.816854, 5.64289, 14.132328], [5.49636, 2.667482, 6.005806], [5.553602, 2.821203, 14.066693], [5.890838, 2.879155, 22.031707], [1.549971, 1.249895, 23.97262], [1.426762, 1.4104, 31.656689], [1.414749, 1.41399, 39.376434], [4.350966, 1.495668, 24.304856], [4.248262, 1.411023, 32.173283], [4.243033, 1.401696, 39.904229], [4.415802, 1.628466, 0.252376], [1.276867, 4.071257, 24.087571], [1.42606, 4.2319, 31.656689], [1.433511, 4.233056, 39.357786], [4.122194, 4.322833, 24.360974], [4.24756, 4.232522, 32.173283], [4.245915, 4.223174, 39.895616], [4.045895, 4.355446, 0.15219], [0.273125, 0.004835, 26.11566], [0.39157, 0.000278, 33.846943], [0.407039, -0.027586, 41.550455], [2.525742, 2.701134, 26.101443], [2.461252, 2.821778, 33.846943], [2.438404, 2.8408, 41.558256], [1.517253, 1.301745, 28.303773], [1.426762, 1.4104, 36.037197], [1.555914, 1.289155, 43.70717], [4.348313, 1.509136, 27.836483], [4.248262, 1.411022, 35.520602], [4.338451, 1.514098, 43.18171], [1.318945, 4.122793, 28.244117], [1.42606, 4.2319, 36.037197], [1.308877, 4.114004, 43.767289], [4.134104, 4.327748, 27.794302], [4.24756, 4.232522, 35.520602], [4.152611, 4.323662, 43.2407], [5.466228, 5.550816, 22.211622], [5.284652, 5.636534, 29.982103], [5.282752, 5.642644, 37.710857], [5.291886, 5.798419, 45.351807], [3.182371, 2.841351, 29.97936], [3.21307, 2.821144, 37.710857], [3.173503, 2.844198, 45.415964], [0.12317, 5.6544, 24.152882], [0.015661, 5.642961, 31.914986], [0.00704, 5.723268, 39.6373], [2.940343, 2.843579, 24.169772], [2.837161, 2.821462, 31.914986], [2.827518, 2.904387, 39.631756], [2.843048, 2.789753, -0.031938], [0.123872, 5.65364, 28.069214], [0.015661, 5.642962, 35.7789], [0.020521, 5.50256, 43.479905], [2.953205, 2.844277, 28.021356], [2.837161, 2.821462, 35.7789], [2.853164, 2.682317, 43.465926], [2.984283, 0.127461, 26.100658], [2.875963, 0.00088, 33.846943], [2.863019, -0.006974, 41.54462], [5.76308, 2.889999, 26.127403], [5.619859, 2.822381, 33.846943], [5.631657, 2.82111, 41.530436], [3.0059, 5.696179, 22.068597], [2.856762, 5.63071, 29.995515], [2.798359, 5.642043, 37.710857], [2.856754, 5.466488, 45.358645], [0.096296, 2.796641, 29.981707], [0.054463, 2.820542, 37.710857], [0.035535, 2.613952, 45.377999]]}}, "run_times": ["r²SCAN relaxation of a strained layer in the DFT code, 4 runs (20 atoms): 23 to 107 s each on 16 vCPUs (AMD EPYC, Intel Xeon).", "r²SCAN bands and permittivity of a strained layer in the DFT code, 2 runs (20 atoms): 69 to 203 s each on 16 vCPUs (Intel Xeon).", "r²SCAN, HSE06, dielectric-dependent hybrid and spin–orbit levels of a strained layer in the DFT code, 2 runs (20 atoms): 118 to 476 s each on 16 vCPUs (Intel Xeon).", "r²SCAN relaxation of the superlattice (120 atoms): 1,267 s on 16 vCPUs (Intel Xeon)."]}